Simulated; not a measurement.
{"formula": "MgCr2Ir3", "space_group": "P4/mmm", "property": "Bader charges", "method": {"name": "r²SCAN, with Bader's analysis of the density", "program": "our DFT code", "known_error": "In our tests on over 100 crystals, our DFT code's and VASP's mean charges of an element differed by 0.01 e in the median, and by about 0.3 e at most, in perchlorates, where our DFT code's match a calculation with all the electrons."}, "notes": ["Sites are numbered by element in the order of the structure's list, and are given only where an element's atoms differ by 0.05 e or more.", "A Bader charge is not an oxidation state: in a salt it's usually smaller, and in an alloy it also counts how the atoms share the space.", "Our own script averages the atoms' charges, and gives any maximum of the density on a bond between two like atoms of a non-metal or metalloid to those atoms.", "Electrons between the atoms, as in an electride, count as an atom's unless the density has a maximum there.", "The values leave out spin–orbit coupling.", "The remaining notes are on the crystal's structure and ground state.", "r²SCAN puts the magnetic metals Cr, Fe and Co too low in energy beside many of their compounds, so one that has been made can seem unstable, most of all where that element is among its competing phases.", "r²SCAN can give a metal moments that are too large, or that the real one lacks, and can choose the wrong order."], "structure": {"cell": {"a": 2.784, "c": 10.894}, "sites": [["Mg", "1a", 0, 0, 0], ["Cr", "2g", 0, 0, 0.334], ["Ir", "1d", 0.5, 0.5, 0.5], ["Ir", "2h", 0.5, 0.5, 0.1793]], "relaxed_in": "r²SCAN", "starting_structure": "a calculated one from the Alexandria database"}, "values": {"mean_charges_e": {"Mg": 1.59, "Cr": 1.02, "Ir": -1.21}, "charges_of_unlike_sites_e": {"Ir1": -0.97, "Ir2": -1.33}, "mean_basin_volumes_Å3": {"Mg": 5.1, "Cr": 9.3, "Ir": 20.3}}, "ground_state": {"method": "r²SCAN", "program": "our DFT code", "energy_above_hull_meV_per_atom": 33, "magnetic_order": "antiferromagnetic"}, "run_times": {"this_property": ["Our DFT code, r²SCAN single point with Bader charges (12 atoms, 576 k-points, spin-polarised): 35 s on 16 vCPUs (AMD EPYC)."]}}